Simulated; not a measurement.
{"material": "amorphous Ge₀.₉Si₀.₁O₁.₇₁N₀.₁₉ on GaN", "family": "amorphous insulators on GaN and silicon carbide", "design": {"channel": "GaN", "host": "Ge", "guest": "Si", "share": 0.1, "nitrogen": 0.1}, "what": "one periodic stack of amorphous Ge₀.₉Si₀.₁O₁.₇₁N₀.₁₉ and GaN(0001), with two interfaces", "formula": "Ga120Ge37H18N128O79Si4", "method": "Quenched from the melt with the learned potential PET-MAD, and partly relaxed in r²SCAN with the channel's inner planes held. The barriers use this stack's line-up, HSE06 edges for the channel, and dielectric-dependent PBE0 edges for the vibrating glass. The channel is two mirrored halves, whose backs are capped with hydrogen and face each other across a gap.", "check_against_measurements": {"summary": "Barriers for holes were compared with 18 photoemission values from three groups, mostly of simple oxides on GaN. A change of insulator within one group's values was 0.63 eV off, against 1.03 eV for predicting no change, but among the metal oxides alone it was hardly better than predicting no change. Barriers for electrons failed the same check (1.6 eV off, no better than no change), and oxynitrides, the interface's own dipole and the other properties are unchecked.", "properties": {"barrier for holes": {"bar": "missed, with an error in a change of 0.63 eV, where 0.5 was allowed and predicting no change gives 1.03", "least_change_taken_as_resolved": "0.65 eV"}}, "failed": {"barrier for electrons": "an error in a change of 1.63 eV, against a bar of 0.50 and 1.60 for predicting no change"}}, "known_limit": "Against 12 measured cases on GaN and SiC, ten of this method's conduction edges were within about 0.8 eV, as often high as low. MgO's was about 3 eV too low, and that of an oxide of Al and Ti 1.5 eV too high. So a change in the barrier for electrons between insulators was no better than predicting none.", "caveats": ["By our own rule, a cell is partly crystallised if its cations' strongest Bragg peak is over half a perfect crystal's. Glassy ones have 0.15 to 0.4 of it, and some lie between.", "The hybrid's gaps of these glasses can miss those of real films by about 2 eV either way. Silica's is 9.9 eV against a measured 8.9 (Afanas'ev and Stesmans, 2000), and MgO's barriers on GaN are 2.3 eV for holes and 0.1 for electrons, against a measured 1.2 and 2.8 (Supardan and colleagues, 2019)."], "quench_ps": 13.8, "partly_crystallised": false, "strongest_bragg_peak_of_the_cations": 0.194, "barriers_ev": {"electrons": 1.152, "holes": 1.83}, "r2scan_gap_at_one_k_point_ev": 0.131, "largest_force_left_ev_angstrom": 0.965, "structure_from_learned_potential": {"lattice_angstrom": [[9.567, 5.524, 0.0], [-9.567, 5.524, 0.0], [0.0, 0.0, 48.434]], "sites_fractional": [["Ga", 0.0005, 0.4932, 0.577], ["Ga", 0.1621, 0.8377, 0.5781], ["Ga", 0.9956, 0.0053, 0.577], ["Ga", 0.1727, 0.3324, 0.5775], ["Ga", 0.3335, 0.671, 0.5787], ["Ga", 0.3346, 0.1684, 0.5783], ["Ga", 0.5038, 0.5022, 0.579], ["Ga", 0.664, 0.8356, 0.5809], ["Ga", 0.5005, 0.0022, 0.5808], ["Ga", 0.6657, 0.3314, 0.5787], ["Ga", 0.8336, 0.6674, 0.577], ["Ga", 0.8312, 0.1657, 0.5785], ["N", 0.162, 0.6685, 0.5668], ["N", 0.3321, 0.9983, 0.5666], ["N", 0.168, 0.1659, 0.5643], ["N", 0.3371, 0.5046, 0.5667], ["N", 0.4989, 0.836, 0.5666], ["N", 0.5, 0.3337, 0.5657], ["N", 0.6691, 0.672, 0.5662], ["N", 0.8271, 0.9986, 0.5657], ["N", 0.666, 0.1668, 0.5661], ["N", 0.8364, 0.5004, 0.5661], ["N", 0.9965, 0.8356, 0.5655], ["N", 0.0021, 0.3303, 0.565], ["Ga", 0.1662, 0.6671, 0.5255], ["Ga", 0.334, 0.0001, 0.5258], ["Ga", 0.1672, 0.1666, 0.5248], ["Ga", 0.3342, 0.5007, 0.5257], ["Ga", 0.5006, 0.8345, 0.5261], ["Ga", 0.4999, 0.3333, 0.5255], ["Ga", 0.6666, 0.6681, 0.5257], ["Ga", 0.8318, 0.9993, 0.5254], ["Ga", 0.6664, 0.1664, 0.5257], ["Ga", 0.8334, 0.4996, 0.5252], ["Ga", 0.9996, 0.8337, 0.525], ["Ga", 1.0, 0.3321, 0.5249], ["N", 0.0, 0.5, 0.5125], ["N", 0.1667, 0.8333, 0.5125], ["N", 0.0, 0.0, 0.5125], ["N", 0.1667, 0.3333, 0.5125], ["N", 0.3333, 0.6667, 0.5125], ["N", 0.3333, 0.1667, 0.5125], ["N", 0.5, 0.5, 0.5125], ["N", 0.6667, 0.8333, 0.5125], ["N", 0.5, 0.0, 0.5125], ["N", 0.6667, 0.3333, 0.5125], ["N", 0.8333, 0.6667, 0.5125], ["N", 0.8333, 0.1667, 0.5125], ["Ga", 0.0, 0.5, 0.472], ["Ga", 0.1667, 0.8333, 0.472], ["Ga", 0.0, 0.0, 0.472], ["Ga", 0.1667, 0.3333, 0.472], ["Ga", 0.3333, 0.6667, 0.472], ["Ga", 0.3333, 0.1667, 0.472], ["Ga", 0.5, 0.5, 0.472], ["Ga", 0.6667, 0.8333, 0.472], ["Ga", 0.5, 0.0, 0.472], ["Ga", 0.6667, 0.3333, 0.472], ["Ga", 0.8333, 0.6667, 0.472], ["Ga", 0.8333, 0.1667, 0.472], ["N", 0.1667, 0.6667, 0.4588], ["N", 0.3333, 1.0, 0.4588], ["N", 0.1667, 0.1667, 0.4588], ["N", 0.3333, 0.5, 0.4588], ["N", 0.5, 0.8333, 0.4588], ["N", 0.5, 0.3333, 0.4588], ["N", 0.6667, 0.6667, 0.4588], ["N", 0.8333, 1.0, 0.4588], ["N", 0.6667, 0.1667, 0.4588], ["N", 0.8333, 0.5, 0.4588], ["N", 0.0, 0.8333, 0.4588], ["N", 1.0, 0.3333, 0.4588], ["Ga", 0.1667, 0.6667, 0.4184], ["Ga", 0.3333, 1.0, 0.4184], ["Ga", 0.1667, 0.1667, 0.4184], ["Ga", 0.3333, 0.5, 0.4184], ["Ga", 0.5, 0.8333, 0.4184], ["Ga", 0.5, 0.3333, 0.4184], ["Ga", 0.6667, 0.6667, 0.4184], ["Ga", 0.8333, 1.0, 0.4184], ["Ga", 0.6667, 0.1667, 0.4184], ["Ga", 0.8333, 0.5, 0.4184], ["Ga", 0.0, 0.8333, 0.4184], ["Ga", 1.0, 0.3333, 0.4184], ["N", 0.0, 0.5, 0.4052], ["N", 0.1667, 0.8333, 0.4052], ["N", 0.0, 0.0, 0.4052], ["N", 0.1667, 0.3333, 0.4052], ["N", 0.3333, 0.6667, 0.4052], ["N", 0.3333, 0.1667, 0.4052], ["N", 0.5, 0.5, 0.4052], ["N", 0.6667, 0.8333, 0.4052], ["N", 0.5, 0.0, 0.4052], ["N", 0.6667, 0.3333, 0.4052], ["N", 0.8333, 0.6667, 0.4052], ["N", 0.8333, 0.1667, 0.4052], ["Ga", 0.0, 0.5, 0.3648], ["Ga", 0.1667, 0.8333, 0.3648], ["Ga", 0.0, 0.0, 0.3648], ["Ga", 0.1667, 0.3333, 0.3648], ["Ga", 0.3333, 0.6667, 0.3648], ["Ga", 0.3333, 0.1667, 0.3648], ["Ga", 0.5, 0.5, 0.3648], ["Ga", 0.6667, 0.8333, 0.3648], ["Ga", 0.5, 0.0, 0.3648], ["Ga", 0.6667, 0.3333, 0.3648], ["Ga", 0.8333, 0.6667, 0.3648], ["Ga", 0.8333, 0.1667, 0.3648], ["N", 0.1667, 0.6667, 0.3516], ["N", 0.3333, 1.0, 0.3516], ["N", 0.1667, 0.1667, 0.3516], ["N", 0.3333, 0.5, 0.3516], ["N", 0.5, 0.8333, 0.3516], ["N", 0.5, 0.3333, 0.3516], ["N", 0.6667, 0.6667, 0.3516], ["N", 0.8333, 1.0, 0.3516], ["N", 0.6667, 0.1667, 0.3516], ["N", 0.8333, 0.5, 0.3516], ["N", 0.0, 0.8333, 0.3516], ["N", 1.0, 0.3333, 0.3516], ["H", 0.3333, 1.0, 0.3305], ["H", 0.1667, 0.1667, 0.3305], ["H", 0.3333, 0.5, 0.3305], ["H", 0.5, 0.8333, 0.3305], ["H", 0.6667, 0.6667, 0.3305], ["H", 0.6667, 0.1667, 0.3305], ["H", 0.8333, 0.5, 0.3305], ["H", 0.0, 0.8333, 0.3305], ["H", 1.0, 0.3333, 0.3305], ["Ga", 0.9983, 0.4914, 0.9971], ["Ga", 0.1717, 0.83, 0.9991], ["Ga", 0.9974, 0.9961, 0.0003], ["Ga", 0.1729, 0.3281, 0.0054], ["Ga", 0.3383, 0.665, 0.0006], ["Ga", 0.3382, 0.1724, 1.0], ["Ga", 0.5078, 0.5003, 0.0026], ["Ga", 0.667, 0.8296, 0.9996], ["Ga", 0.5036, 0.0117, 0.001], ["Ga", 0.6745, 0.3289, 0.9959], ["Ga", 0.8401, 0.6666, 0.0011], ["Ga", 0.8299, 0.1679, 0.9987], ["N", 0.1684, 0.6606, 0.0126], ["N", 0.3323, 0.0022, 0.0129], ["N", 0.1652, 0.1596, 0.0142], ["N", 0.3375, 0.4989, 0.0136], ["N", 0.5022, 0.837, 0.0114], ["N", 0.5102, 0.334, 0.0131], ["N", 0.6727, 0.6695, 0.0139], ["N", 0.8311, 0.9984, 0.0129], ["N", 0.6722, 0.1691, 0.0151], ["N", 0.8364, 0.4982, 0.0128], ["N", 0.0074, 0.8349, 0.0129], ["N", 0.0061, 0.3291, 0.0125], ["Ga", 0.1657, 0.6653, 0.053], ["Ga", 0.3327, 0.0001, 0.0533], ["Ga", 0.1663, 0.1642, 0.0544], ["Ga", 0.3344, 0.5008, 0.0546], ["Ga", 0.5011, 0.8349, 0.0532], ["Ga", 0.5027, 0.3326, 0.0533], ["Ga", 0.6686, 0.668, 0.054], ["Ga", 0.8329, 0.0004, 0.0532], ["Ga", 0.6681, 0.1683, 0.0541], ["Ga", 0.8329, 0.4983, 0.0528], ["Ga", 0.0014, 0.8335, 0.0533], ["Ga", 0.999, 0.3329, 0.0535], ["N", 0.0, 0.5, 0.0668], ["N", 0.1667, 0.8333, 0.0668], ["N", 0.0, 0.0, 0.0668], ["N", 0.1667, 0.3333, 0.0668], ["N", 0.3333, 0.6667, 0.0668], ["N", 0.3333, 0.1667, 0.0668], ["N", 0.5, 0.5, 0.0668], ["N", 0.6667, 0.8333, 0.0668], ["N", 0.5, 0.0, 0.0668], ["N", 0.6667, 0.3333, 0.0668], ["N", 0.8333, 0.6667, 0.0668], ["N", 0.8333, 0.1667, 0.0668], ["Ga", 0.0, 0.5, 0.1072], ["Ga", 0.1667, 0.8333, 0.1072], ["Ga", 0.0, 0.0, 0.1072], ["Ga", 0.1667, 0.3333, 0.1072], ["Ga", 0.3333, 0.6667, 0.1072], ["Ga", 0.3333, 0.1667, 0.1072], ["Ga", 0.5, 0.5, 0.1072], ["Ga", 0.6667, 0.8333, 0.1072], ["Ga", 0.5, 0.0, 0.1072], ["Ga", 0.6667, 0.3333, 0.1072], ["Ga", 0.8333, 0.6667, 0.1072], ["Ga", 0.8333, 0.1667, 0.1072], ["N", 0.1667, 0.6667, 0.1205], ["N", 0.3333, 1.0, 0.1205], ["N", 0.1667, 0.1667, 0.1205], ["N", 0.3333, 0.5, 0.1205], ["N", 0.5, 0.8333, 0.1205], ["N", 0.5, 0.3333, 0.1205], ["N", 0.6667, 0.6667, 0.1205], ["N", 0.8333, 1.0, 0.1205], ["N", 0.6667, 0.1667, 0.1205], ["N", 0.8333, 0.5, 0.1205], ["N", 0.0, 0.8333, 0.1205], ["N", 1.0, 0.3333, 0.1205], ["Ga", 0.1667, 0.6667, 0.1609], ["Ga", 0.3333, 1.0, 0.1609], ["Ga", 0.1667, 0.1667, 0.1609], ["Ga", 0.3333, 0.5, 0.1609], ["Ga", 0.5, 0.8333, 0.1609], ["Ga", 0.5, 0.3333, 0.1609], ["Ga", 0.6667, 0.6667, 0.1609], ["Ga", 0.8333, 1.0, 0.1609], ["Ga", 0.6667, 0.1667, 0.1609], ["Ga", 0.8333, 0.5, 0.1609], ["Ga", 0.0, 0.8333, 0.1609], ["Ga", 1.0, 0.3333, 0.1609], ["N", 0.0, 0.5, 0.1741], ["N", 0.1667, 0.8333, 0.1741], ["N", 0.0, 0.0, 0.1741], ["N", 0.1667, 0.3333, 0.1741], ["N", 0.3333, 0.6667, 0.1741], ["N", 0.3333, 0.1667, 0.1741], ["N", 0.5, 0.5, 0.1741], ["N", 0.6667, 0.8333, 0.1741], ["N", 0.5, 0.0, 0.1741], ["N", 0.6667, 0.3333, 0.1741], ["N", 0.8333, 0.6667, 0.1741], ["N", 0.8333, 0.1667, 0.1741], ["Ga", 0.0, 0.5, 0.2145], ["Ga", 0.1667, 0.8333, 0.2145], ["Ga", 0.0, 0.0, 0.2145], ["Ga", 0.1667, 0.3333, 0.2145], ["Ga", 0.3333, 0.6667, 0.2145], ["Ga", 0.3333, 0.1667, 0.2145], ["Ga", 0.5, 0.5, 0.2145], ["Ga", 0.6667, 0.8333, 0.2145], ["Ga", 0.5, 0.0, 0.2145], ["Ga", 0.6667, 0.3333, 0.2145], ["Ga", 0.8333, 0.6667, 0.2145], ["Ga", 0.8333, 0.1667, 0.2145], ["N", 0.1667, 0.6667, 0.2277], ["N", 0.3333, 1.0, 0.2277], ["N", 0.1667, 0.1667, 0.2277], ["N", 0.3333, 0.5, 0.2277], ["N", 0.5, 0.8333, 0.2277], ["N", 0.5, 0.3333, 0.2277], ["N", 0.6667, 0.6667, 0.2277], ["N", 0.8333, 1.0, 0.2277], ["N", 0.6667, 0.1667, 0.2277], ["N", 0.8333, 0.5, 0.2277], ["N", 0.0, 0.8333, 0.2277], ["N", 1.0, 0.3333, 0.2277], ["H", 0.3333, 1.0, 0.2488], ["H", 0.1667, 0.1667, 0.2488], ["H", 0.3333, 0.5, 0.2488], ["H", 0.5, 0.8333, 0.2488], ["H", 0.6667, 0.6667, 0.2488], ["H", 0.6667, 0.1667, 0.2488], ["H", 0.8333, 0.5, 0.2488], ["H", 0.0, 0.8333, 0.2488], ["H", 1.0, 0.3333, 0.2488], ["O", 0.3473, 0.9315, 0.7613], ["O", 0.3692, 0.26, 0.8717], ["O", 0.832, 0.6432, 0.619], ["O", 0.0858, 0.66, 0.6478], ["Ge", 0.5972, 0.3457, 0.6829], ["O", 0.5149, 0.5302, 0.9648], ["N", 0.0649, 0.6525, 0.8183], ["O", 0.6378, 0.8446, 0.6183], ["Ge", 0.459, 0.5171, 0.8243], ["O", 0.8479, 0.1781, 0.6167], ["N", 0.4066, 0.454, 0.92], ["O", 0.7585, 0.1687, 0.8342], ["O", 0.8773, 0.6749, 0.9642], ["O", 0.1272, 0.0111, 0.663], ["Ge", 0.9092, 0.3662, 0.938], ["Ge", 0.3818, 0.5994, 0.7642], ["Si", 0.1473, 0.6028, 0.7306], ["Ge", 0.6999, 0.0528, 0.7051], ["Ge", 0.3678, 0.7404, 0.6781], ["Ge", 0.2776, 0.891, 0.8556], ["Ge", 0.3387, 0.3302, 0.7222], ["O", 0.1565, 0.1446, 0.9118], ["Ge", 0.0132, 0.2822, 0.6287], ["O", 0.6469, 0.6272, 0.8222], ["Ge", 0.661, 0.872, 0.6529], ["O", 0.2666, 0.992, 0.7084], ["O", 0.5351, 0.1225, 0.9689], ["O", 0.6387, 0.3962, 0.9557], ["O", 0.4921, 0.7243, 0.74], ["N", 0.1173, 0.7014, 0.7989], ["Si", 0.8662, 0.3636, 0.7172], ["O", 0.2895, 0.4556, 0.7068], ["O", 0.4403, 0.8858, 0.8681], ["Ge", 0.9847, 0.734, 0.6407], ["O", 0.5088, 0.9516, 0.9267], ["Ge", 0.5184, 0.0442, 0.6526], ["O", 0.2859, 0.7319, 0.7117], ["O", 0.256, 0.9696, 0.8882], ["O", 0.8596, 0.0146, 0.9125], ["Ge", 0.1378, 0.0316, 0.6982], ["O", 0.0769, 0.5261, 0.9591], ["O", 0.0956, 0.7139, 0.7389], ["Ge", 0.8462, 0.7935, 0.6917], ["O", 0.7437, 0.9323, 0.7176], ["O", 0.5583, 0.0397, 0.7248], ["Ge", 0.7843, 0.5494, 0.9401], ["O", 0.8329, 0.4192, 0.8046], ["N", 0.6648, 0.0301, 0.6679], ["O", 0.5868, 0.2093, 0.7741], ["O", 0.3902, 0.4464, 0.7548], ["O", 0.2225, 0.8264, 0.9627], ["O", 0.3603, 0.2186, 0.7487], ["O", 0.8077, 0.8642, 0.6633], ["Ge", 0.4348, 0.8257, 0.9009], ["Ge", 0.4567, 0.3521, 0.9443], ["O", 0.9998, 0.03, 0.615], ["Ge", 0.4589, 0.3429, 0.774], ["O", 0.0242, 0.299, 0.9322], ["O", 0.7508, 0.2317, 0.9206], ["O", 0.7144, 0.6171, 0.9164], ["Ge", 0.4906, 0.6325, 0.9389], ["Ge", 0.8154, 0.9589, 0.9471], ["O", 0.6674, 0.4895, 0.661], ["N", 0.3317, 0.473, 0.8538], ["O", 0.7324, 0.9052, 0.8202], ["O", 0.846, 0.2087, 0.715], ["Ge", 0.8958, 0.3071, 0.8147], ["O", 0.5889, 0.962, 0.7833], ["O", 0.8944, 0.504, 0.922], ["O", 0.2122, 0.5636, 0.7566], ["Ge", 0.0191, 0.177, 0.9082], ["O", 0.7503, 0.0658, 0.9625], ["Ge", 0.2519, 0.8696, 0.7314], ["O", 0.0426, 0.4603, 0.6177], ["Ge", 0.3255, 0.1981, 0.8348], ["Ge", 0.6694, 0.7766, 0.7364], ["O", 0.3174, 0.1558, 0.6164], ["Ge", 0.7382, 0.3804, 0.774], ["Ge", 0.4232, 0.4443, 0.8834], ["O", 0.8651, 0.1859, 0.7871], ["O", 0.2579, 0.7069, 0.9115], ["Si", 0.671, 0.4933, 0.6279], ["O", 0.1558, 0.1785, 0.8347], ["O", 0.666, 0.7991, 0.9583], ["O", 0.1132, 0.8655, 0.6182], ["O", 0.8416, 0.3331, 0.9727], ["O", 0.9703, 0.9974, 0.9628], ["N", 0.4504, 0.6427, 0.7985], ["O", 0.2352, 0.5673, 0.6635], ["Ge", 0.1528, 0.047, 0.6281], ["O", 0.5109, 0.04, 0.6176], ["O", 0.49, 0.379, 0.7034], ["Ge", 0.647, 0.7528, 0.8003], ["O", 0.3578, 0.0641, 0.8327], ["O", 0.5514, 0.5178, 0.6157], ["O", 0.3235, 0.2526, 0.9677], ["O", 0.0366, 0.2612, 0.8764], ["O", 0.9803, 0.9149, 0.7134], ["O", 0.1727, 0.3167, 0.6158], ["Ge", 0.5294, 0.0427, 0.7605], ["Ge", 0.1392, 0.4128, 0.6881], ["N", 0.0412, 0.4719, 0.7091], ["O", 0.3064, 0.685, 0.6161], ["O", 0.5205, 0.7368, 0.6741], ["O", 0.5885, 0.5276, 0.8687], ["O", 0.8608, 0.4142, 0.7485], ["O", 0.3635, 0.6637, 0.96], ["O", 0.3659, 0.8833, 0.6643], ["O", 0.4432, 0.215, 0.9216], ["O", 0.5212, 0.7281, 0.9073], ["O", 0.7405, 0.7913, 0.7691], ["Ge", 0.2981, 0.1291, 0.9005], ["O", 0.748, 0.3691, 0.6992], ["Ge", 0.7586, 0.663, 0.8802], ["Ge", 0.6292, 0.105, 0.942], ["Ge", 0.7286, 0.049, 0.8071], ["O", 0.5038, 0.179, 0.6686], ["O", 0.1792, 0.1983, 0.7077], ["O", 0.0682, 0.3897, 0.8258], ["Si", 0.1699, 0.5954, 0.6335], ["Ge", 0.2171, 0.6851, 0.9465], ["O", 0.6834, 0.3654, 0.6158], ["Ge", 0.1491, 0.3245, 0.8482], ["N", 0.419, 0.3443, 0.8101], ["O", 0.6402, 0.4628, 0.7686], ["O", 0.7148, 0.679, 0.7143], ["O", 0.9328, 0.7189, 0.6748], ["O", 0.027, 0.2847, 0.6653]]}, "structure_after_r2scan": {"lattice_angstrom": [[9.567, 5.524, 0.0], [-9.567, 5.524, 0.0], [0.0, 0.0, 48.434]], "sites_fractional": [["Ga", 0.0011, 0.4932, 0.578], ["Ga", 0.1621, 0.8331, 0.5782], ["Ga", 0.997, 0.0034, 0.5777], ["Ga", 0.1711, 0.3311, 0.5782], ["Ga", 0.3329, 0.6696, 0.5792], ["Ga", 0.3342, 0.1665, 0.579], ["Ga", 0.5042, 0.5022, 0.579], ["Ga", 0.6672, 0.836, 0.5804], ["Ga", 0.5009, 0.0006, 0.5816], ["Ga", 0.666, 0.331, 0.5795], ["Ga", 0.8342, 0.6667, 0.5787], ["Ga", 0.8318, 0.1649, 0.5789], ["N", 0.1621, 0.6659, 0.5661], ["N", 0.3326, 0.9969, 0.5668], ["N", 0.1686, 0.1654, 0.5647], ["N", 0.3365, 0.503, 0.5669], ["N", 0.4996, 0.8347, 0.5668], ["N", 0.4996, 0.332, 0.5659], ["N", 0.6709, 0.6713, 0.5661], ["N", 0.8308, 1.0, 0.5655], ["N", 0.6661, 0.1663, 0.5664], ["N", 0.8366, 0.5002, 0.5665], ["N", 0.9962, 0.8335, 0.5655], ["N", 0.002, 0.3304, 0.5652], ["Ga", 0.166, 0.6667, 0.5255], ["Ga", 0.3341, 0.9999, 0.5261], ["Ga", 0.1673, 0.1666, 0.5252], ["Ga", 0.334, 0.5006, 0.526], ["Ga", 0.5004, 0.8343, 0.5263], ["Ga", 0.4997, 0.3329, 0.5258], ["Ga", 0.6675, 0.6681, 0.5258], ["Ga", 0.8325, 0.9998, 0.5255], ["Ga", 0.6663, 0.1664, 0.5261], ["Ga", 0.8337, 0.5, 0.5258], ["Ga", 0.9991, 0.8333, 0.5253], ["Ga", 0.0, 0.3324, 0.5253], ["N", 0.0, 0.5, 0.5125], ["N", 0.1667, 0.8333, 0.5125], ["N", 0.0, 0.0, 0.5125], ["N", 0.1667, 0.3333, 0.5125], ["N", 0.3333, 0.6667, 0.5125], ["N", 0.3333, 0.1667, 0.5125], ["N", 0.5, 0.5, 0.5125], ["N", 0.6667, 0.8333, 0.5125], ["N", 0.5, 0.0, 0.5125], ["N", 0.6667, 0.3333, 0.5125], ["N", 0.8333, 0.6667, 0.5125], ["N", 0.8333, 0.1667, 0.5125], ["Ga", 0.0, 0.5, 0.472], ["Ga", 0.1667, 0.8333, 0.472], ["Ga", 0.0, 0.0, 0.472], ["Ga", 0.1667, 0.3333, 0.472], ["Ga", 0.3333, 0.6667, 0.472], ["Ga", 0.3333, 0.1667, 0.472], ["Ga", 0.5, 0.5, 0.472], ["Ga", 0.6667, 0.8333, 0.472], ["Ga", 0.5, 0.0, 0.472], ["Ga", 0.6667, 0.3333, 0.472], ["Ga", 0.8333, 0.6667, 0.472], ["Ga", 0.8333, 0.1667, 0.472], ["N", 0.1667, 0.6667, 0.4588], ["N", 0.3333, 1.0, 0.4588], ["N", 0.1667, 0.1667, 0.4588], ["N", 0.3333, 0.5, 0.4588], ["N", 0.5, 0.8333, 0.4588], ["N", 0.5, 0.3333, 0.4588], ["N", 0.6667, 0.6667, 0.4588], ["N", 0.8333, 1.0, 0.4588], ["N", 0.6667, 0.1667, 0.4588], ["N", 0.8333, 0.5, 0.4588], ["N", 0.0, 0.8333, 0.4588], ["N", 1.0, 0.3333, 0.4588], ["Ga", 0.1667, 0.6667, 0.4184], ["Ga", 0.3333, 1.0, 0.4184], ["Ga", 0.1667, 0.1667, 0.4184], ["Ga", 0.3333, 0.5, 0.4184], ["Ga", 0.5, 0.8333, 0.4184], ["Ga", 0.5, 0.3333, 0.4184], ["Ga", 0.6667, 0.6667, 0.4184], ["Ga", 0.8333, 1.0, 0.4184], ["Ga", 0.6667, 0.1667, 0.4184], ["Ga", 0.8333, 0.5, 0.4184], ["Ga", 0.0, 0.8333, 0.4184], ["Ga", 1.0, 0.3333, 0.4184], ["N", 0.0, 0.5, 0.4052], ["N", 0.1667, 0.8333, 0.4052], ["N", 0.0, 0.0, 0.4052], ["N", 0.1667, 0.3333, 0.4052], ["N", 0.3333, 0.6667, 0.4052], ["N", 0.3333, 0.1667, 0.4052], ["N", 0.5, 0.5, 0.4052], ["N", 0.6667, 0.8333, 0.4052], ["N", 0.5, 0.0, 0.4052], ["N", 0.6667, 0.3333, 0.4052], ["N", 0.8333, 0.6667, 0.4052], ["N", 0.8333, 0.1667, 0.4052], ["Ga", 0.0, 0.5, 0.3648], ["Ga", 0.1667, 0.8333, 0.3648], ["Ga", 0.0, 0.0, 0.3648], ["Ga", 0.1667, 0.3333, 0.3648], ["Ga", 0.3333, 0.6667, 0.3648], ["Ga", 0.3333, 0.1667, 0.3648], ["Ga", 0.5, 0.5, 0.3648], ["Ga", 0.6667, 0.8333, 0.3648], ["Ga", 0.5, 0.0, 0.3648], ["Ga", 0.6667, 0.3333, 0.3648], ["Ga", 0.8333, 0.6667, 0.3648], ["Ga", 0.8333, 0.1667, 0.3648], ["N", 0.1667, 0.6667, 0.3516], ["N", 0.3333, 1.0, 0.3516], ["N", 0.1667, 0.1667, 0.3516], ["N", 0.3333, 0.5, 0.3516], ["N", 0.5, 0.8333, 0.3516], ["N", 0.5, 0.3333, 0.3516], ["N", 0.6667, 0.6667, 0.3516], ["N", 0.8333, 1.0, 0.3516], ["N", 0.6667, 0.1667, 0.3516], ["N", 0.8333, 0.5, 0.3516], ["N", 0.0, 0.8333, 0.3516], ["N", 1.0, 0.3333, 0.3516], ["H", 0.3333, 1.0, 0.3305], ["H", 0.1667, 0.1667, 0.3305], ["H", 0.3333, 0.5, 0.3305], ["H", 0.5, 0.8333, 0.3305], ["H", 0.6667, 0.6667, 0.3305], ["H", 0.6667, 0.1667, 0.3305], ["H", 0.8333, 0.5, 0.3305], ["H", 0.0, 0.8333, 0.3305], ["H", 1.0, 0.3333, 0.3305], ["Ga", 0.993, 0.4926, 0.9975], ["Ga", 0.1681, 0.8324, 0.0], ["Ga", 0.9925, 0.9963, 0.0001], ["Ga", 0.1735, 0.3277, 0.003], ["Ga", 0.3337, 0.6653, 0.0007], ["Ga", 0.3347, 0.1744, 0.9999], ["Ga", 0.5043, 0.5023, 0.002], ["Ga", 0.6624, 0.8303, 0.9996], ["Ga", 0.5007, 0.0136, 0.0016], ["Ga", 0.6714, 0.3275, 0.997], ["Ga", 0.8353, 0.6667, 0.0011], ["Ga", 0.8262, 0.1672, 0.9991], ["N", 0.1654, 0.662, 0.0128], ["N", 0.3299, 0.0045, 0.0133], ["N", 0.1607, 0.1585, 0.0143], ["N", 0.3343, 0.4997, 0.0136], ["N", 0.4982, 0.8377, 0.0115], ["N", 0.5082, 0.3363, 0.0129], ["N", 0.6689, 0.6706, 0.0139], ["N", 0.8268, 0.9981, 0.0131], ["N", 0.6702, 0.1687, 0.0158], ["N", 0.8334, 0.5003, 0.0134], ["N", 0.0027, 0.8353, 0.0129], ["N", 0.0046, 0.3296, 0.0114], ["Ga", 0.1656, 0.6655, 0.0531], ["Ga", 0.3324, 0.0007, 0.0536], ["Ga", 0.1657, 0.1646, 0.0543], ["Ga", 0.3335, 0.5003, 0.0543], ["Ga", 0.5005, 0.8348, 0.0532], ["Ga", 0.5026, 0.3333, 0.0532], ["Ga", 0.6679, 0.6678, 0.054], ["Ga", 0.8323, 0.0002, 0.0533], ["Ga", 0.6679, 0.1681, 0.0546], ["Ga", 0.8328, 0.4991, 0.0531], ["Ga", 0.0007, 0.8338, 0.0533], ["Ga", 0.9996, 0.3329, 0.0529], ["N", 0.0, 0.5, 0.0668], ["N", 0.1667, 0.8333, 0.0668], ["N", 0.0, 0.0, 0.0668], ["N", 0.1667, 0.3333, 0.0668], ["N", 0.3333, 0.6667, 0.0668], ["N", 0.3333, 0.1667, 0.0668], ["N", 0.5, 0.5, 0.0668], ["N", 0.6667, 0.8333, 0.0668], ["N", 0.5, 0.0, 0.0668], ["N", 0.6667, 0.3333, 0.0668], ["N", 0.8333, 0.6667, 0.0668], ["N", 0.8333, 0.1667, 0.0668], ["Ga", 0.0, 0.5, 0.1072], ["Ga", 0.1667, 0.8333, 0.1072], ["Ga", 0.0, 0.0, 0.1072], ["Ga", 0.1667, 0.3333, 0.1072], ["Ga", 0.3333, 0.6667, 0.1072], ["Ga", 0.3333, 0.1667, 0.1072], ["Ga", 0.5, 0.5, 0.1072], ["Ga", 0.6667, 0.8333, 0.1072], ["Ga", 0.5, 0.0, 0.1072], ["Ga", 0.6667, 0.3333, 0.1072], ["Ga", 0.8333, 0.6667, 0.1072], ["Ga", 0.8333, 0.1667, 0.1072], ["N", 0.1667, 0.6667, 0.1205], ["N", 0.3333, 1.0, 0.1205], ["N", 0.1667, 0.1667, 0.1205], ["N", 0.3333, 0.5, 0.1205], ["N", 0.5, 0.8333, 0.1205], ["N", 0.5, 0.3333, 0.1205], ["N", 0.6667, 0.6667, 0.1205], ["N", 0.8333, 1.0, 0.1205], ["N", 0.6667, 0.1667, 0.1205], ["N", 0.8333, 0.5, 0.1205], ["N", 0.0, 0.8333, 0.1205], ["N", 1.0, 0.3333, 0.1205], ["Ga", 0.1667, 0.6667, 0.1609], ["Ga", 0.3333, 1.0, 0.1609], ["Ga", 0.1667, 0.1667, 0.1609], ["Ga", 0.3333, 0.5, 0.1609], ["Ga", 0.5, 0.8333, 0.1609], ["Ga", 0.5, 0.3333, 0.1609], ["Ga", 0.6667, 0.6667, 0.1609], ["Ga", 0.8333, 1.0, 0.1609], ["Ga", 0.6667, 0.1667, 0.1609], ["Ga", 0.8333, 0.5, 0.1609], ["Ga", 0.0, 0.8333, 0.1609], ["Ga", 1.0, 0.3333, 0.1609], ["N", 0.0, 0.5, 0.1741], ["N", 0.1667, 0.8333, 0.1741], ["N", 0.0, 0.0, 0.1741], ["N", 0.1667, 0.3333, 0.1741], ["N", 0.3333, 0.6667, 0.1741], ["N", 0.3333, 0.1667, 0.1741], ["N", 0.5, 0.5, 0.1741], ["N", 0.6667, 0.8333, 0.1741], ["N", 0.5, 0.0, 0.1741], ["N", 0.6667, 0.3333, 0.1741], ["N", 0.8333, 0.6667, 0.1741], ["N", 0.8333, 0.1667, 0.1741], ["Ga", 0.0, 0.5, 0.2145], ["Ga", 0.1667, 0.8333, 0.2145], ["Ga", 0.0, 0.0, 0.2145], ["Ga", 0.1667, 0.3333, 0.2145], ["Ga", 0.3333, 0.6667, 0.2145], ["Ga", 0.3333, 0.1667, 0.2145], ["Ga", 0.5, 0.5, 0.2145], ["Ga", 0.6667, 0.8333, 0.2145], ["Ga", 0.5, 0.0, 0.2145], ["Ga", 0.6667, 0.3333, 0.2145], ["Ga", 0.8333, 0.6667, 0.2145], ["Ga", 0.8333, 0.1667, 0.2145], ["N", 0.1667, 0.6667, 0.2277], ["N", 0.3333, 1.0, 0.2277], ["N", 0.1667, 0.1667, 0.2277], ["N", 0.3333, 0.5, 0.2277], ["N", 0.5, 0.8333, 0.2277], ["N", 0.5, 0.3333, 0.2277], ["N", 0.6667, 0.6667, 0.2277], ["N", 0.8333, 1.0, 0.2277], ["N", 0.6667, 0.1667, 0.2277], ["N", 0.8333, 0.5, 0.2277], ["N", 0.0, 0.8333, 0.2277], ["N", 1.0, 0.3333, 0.2277], ["H", 0.3333, 1.0, 0.2488], ["H", 0.1667, 0.1667, 0.2488], ["H", 0.3333, 0.5, 0.2488], ["H", 0.5, 0.8333, 0.2488], ["H", 0.6667, 0.6667, 0.2488], ["H", 0.6667, 0.1667, 0.2488], ["H", 0.8333, 0.5, 0.2488], ["H", 0.0, 0.8333, 0.2488], ["H", 1.0, 0.3333, 0.2488], ["O", 0.3438, 0.9225, 0.764], ["O", 0.3333, 0.247, 0.8728], ["O", 0.8322, 0.6411, 0.6206], ["O", 0.0883, 0.6584, 0.6511], ["Ge", 0.5894, 0.3305, 0.6823], ["O", 0.5039, 0.539, 0.9646], ["N", 0.0173, 0.7094, 0.8085], ["O", 0.6656, 0.8559, 0.6172], ["Ge", 0.4336, 0.5061, 0.8239], ["O", 0.8491, 0.1784, 0.6167], ["N", 0.3974, 0.4626, 0.9196], ["O", 0.7532, 0.1643, 0.8309], ["O", 0.8597, 0.6778, 0.964], ["O", 0.1207, 0.9555, 0.662], ["Ge", 0.8903, 0.3751, 0.9383], ["Ge", 0.3663, 0.5882, 0.7633], ["Si", 0.1304, 0.5938, 0.7327], ["Ge", 0.6983, 0.0428, 0.7054], ["Ge", 0.3944, 0.7282, 0.6825], ["Ge", 0.2331, 0.8772, 0.8593], ["Ge", 0.3296, 0.3112, 0.7205], ["O", 0.1386, 0.1619, 0.9149], ["Ge", 0.0109, 0.2868, 0.6299], ["O", 0.6203, 0.6185, 0.8261], ["Ge", 0.679, 0.8753, 0.6522], ["O", 0.2619, 0.9782, 0.7125], ["O", 0.5296, 0.1337, 0.9706], ["O", 0.6224, 0.4034, 0.9522], ["O", 0.4827, 0.7162, 0.7403], ["N", 0.1004, 0.6887, 0.8024], ["Si", 0.8576, 0.3537, 0.7153], ["O", 0.2765, 0.4327, 0.7072], ["O", 0.41, 0.8988, 0.8704], ["Ge", 0.9876, 0.7323, 0.6437], ["O", 0.4897, 0.9565, 0.9289], ["Ge", 0.5143, 0.0278, 0.6537], ["O", 0.2682, 0.7268, 0.7176], ["O", 0.2056, 0.9595, 0.8911], ["O", 0.8423, 0.0233, 0.9129], ["Ge", 0.1366, 0.0065, 0.6971], ["O", 0.0586, 0.5344, 0.9593], ["O", 0.0725, 0.6968, 0.7446], ["Ge", 0.8387, 0.7827, 0.6924], ["O", 0.7432, 0.928, 0.7211], ["O", 0.5532, 0.0303, 0.7242], ["Ge", 0.7677, 0.5606, 0.9385], ["O", 0.831, 0.4163, 0.8011], ["N", 0.6705, 0.0259, 0.6682], ["O", 0.581, 0.192, 0.7745], ["O", 0.3794, 0.4379, 0.7544], ["O", 0.2129, 0.8335, 0.9634], ["O", 0.3299, 0.2017, 0.7503], ["O", 0.8317, 0.8821, 0.6651], ["Ge", 0.416, 0.8345, 0.9021], ["Ge", 0.4413, 0.3589, 0.944], ["O", 0.0041, 0.0193, 0.6158], ["Ge", 0.4304, 0.3301, 0.7747], ["O", 0.0049, 0.307, 0.9339], ["O", 0.7342, 0.2366, 0.9209], ["O", 0.7162, 0.6416, 0.9139], ["Ge", 0.4785, 0.6398, 0.9385], ["Ge", 0.8036, 0.9628, 0.9471], ["O", 0.6417, 0.4764, 0.6615], ["N", 0.3205, 0.4733, 0.8549], ["O", 0.7296, 0.8978, 0.8196], ["O", 0.839, 0.1993, 0.7172], ["Ge", 0.8924, 0.3065, 0.8124], ["O", 0.6003, 0.9556, 0.7809], ["O", 0.8773, 0.5105, 0.9212], ["O", 0.1924, 0.5416, 0.7579], ["Ge", 0.9989, 0.1884, 0.9092], ["O", 0.7391, 0.0699, 0.9632], ["Ge", 0.2354, 0.8491, 0.7353], ["O", 0.0392, 0.4645, 0.6178], ["Ge", 0.2839, 0.1854, 0.8357], ["Ge", 0.6597, 0.766, 0.7374], ["O", 0.3154, 0.1487, 0.6172], ["Ge", 0.7188, 0.367, 0.7725], ["Ge", 0.411, 0.4364, 0.8833], ["O", 0.8831, 0.1846, 0.7868], ["O", 0.2398, 0.7121, 0.9123], ["Si", 0.6677, 0.4931, 0.6288], ["O", 0.1216, 0.1816, 0.8364], ["O", 0.6538, 0.8039, 0.9582], ["O", 0.1135, 0.8491, 0.6167], ["O", 0.8255, 0.338, 0.9729], ["O", 0.9588, 0.0018, 0.9628], ["N", 0.4356, 0.6323, 0.7979], ["O", 0.2295, 0.5428, 0.661], ["Ge", 0.1538, 0.026, 0.6283], ["O", 0.5143, 0.0313, 0.6183], ["O", 0.4968, 0.3553, 0.7086], ["Ge", 0.6312, 0.7411, 0.8012], ["O", 0.2938, 0.0377, 0.8344], ["O", 0.5524, 0.5203, 0.6151], ["O", 0.3141, 0.2696, 0.9698], ["O", 0.0198, 0.2793, 0.8783], ["O", 0.9794, 0.9, 0.7135], ["O", 0.1662, 0.314, 0.616], ["Ge", 0.5241, 0.0278, 0.7596], ["Ge", 0.135, 0.4128, 0.6872], ["N", 0.0336, 0.4648, 0.7096], ["O", 0.3009, 0.6856, 0.6156], ["O", 0.5477, 0.7278, 0.6689], ["O", 0.5762, 0.4866, 0.8709], ["O", 0.8305, 0.4075, 0.7448], ["O", 0.3482, 0.6648, 0.9601], ["O", 0.376, 0.8669, 0.6654], ["O", 0.4118, 0.2097, 0.923], ["O", 0.5048, 0.7389, 0.9076], ["O", 0.7236, 0.7645, 0.7704], ["Ge", 0.2642, 0.1241, 0.9026], ["O", 0.7502, 0.3514, 0.6928], ["Ge", 0.7484, 0.6345, 0.8767], ["Ge", 0.6174, 0.1108, 0.943], ["Ge", 0.7387, 0.0448, 0.8046], ["O", 0.4925, 0.1638, 0.6682], ["O", 0.1928, 0.1814, 0.6997], ["O", 0.0563, 0.4036, 0.8275], ["Si", 0.171, 0.5953, 0.635], ["Ge", 0.2032, 0.6904, 0.9473], ["O", 0.6803, 0.3652, 0.6165], ["Ge", 0.1324, 0.3356, 0.8501], ["N", 0.3864, 0.3293, 0.811], ["O", 0.6142, 0.4433, 0.7721], ["O", 0.7065, 0.6714, 0.7151], ["O", 0.9041, 0.6871, 0.6757], ["O", 0.0145, 0.2762, 0.6661]]}, "definitions": "The barrier for holes is the channel's valence edge less the insulator's, and that for electrons is the insulator's conduction edge less the channel's. By our own rule, the glass's valence edge passes over one filled level for every 20 anions, which in oxides usually puts it 0.2 to 0.7 eV under the highest, and with nitrogen can put it further. Its conduction edge passes over up to as many empty levels that are spread over fewer than ten atoms.", "run_times": ["r²SCAN and HSE06 on the channel's crystal (4 atoms): 11 s on 16 vCPUs (Intel Xeon).", "melt, quench and vibrations of the glass with PET-MAD, 6 runs (116 atoms): 1,090 to 1,237 s each on 4 vCPUs (Intel Xeon).", "r²SCAN relaxation of the glass in the DFT code, 5 runs (116 atoms): 150 to 1,879 s each on 16 vCPUs (AMD EPYC, Intel Xeon).", "levels of the glass in the DFT code, once with HSE06 and twice with dielectric-dependent PBE0, 5 runs (116 atoms): 372 to 1,579 s each on 16 vCPUs (AMD EPYC, Intel Xeon).", "r²SCAN relaxation of the glass in the DFT code, with no result: 392 s on 16 vCPUs (AMD EPYC).", "melt and quench of the insulator on the channel with PET-MAD, 10 runs (296 atoms): 644 to 1,488 s each on 16 vCPUs (AMD EPYC, Intel Xeon).", "r²SCAN relaxation of the stack in the DFT code, 10 runs (386 atoms): 300 to 1,223 s each on 16 vCPUs (AMD EPYC)."]}